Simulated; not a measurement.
{"material": "SnSe₂ on BiTeI", "family": "stacked monolayers of unlike semiconductors", "design": {"first": "BiTeI", "second": "SnSe2"}, "what": "The band offsets of one monolayer on another. The barrier for an electron is the second sheet's conduction edge less the first's, and for a hole the first's valence edge less the second's. Where a sheet's two faces are of different elements, the one named last faces the other sheet. A polar sheet's free structure may be given either way up. No sheet's stability was tested. Structures are Cartesian, in Å.", "method": "The programs are VASP 6.6.1 (our patched build r9) and our DFT code, both without spin polarisation. Each free sheet is relaxed in r²SCAN+rVV10 in VASP, within its structure type, after a rough relaxation in PBEsol. Its band edges against the vacuum are from HSE06 in VASP, plus a shift by spin–orbit coupling. Its r²SCAN edges, which are given for comparison, are also VASP's, without the coupling. For BiTeI, the spin–orbit shift is the difference between HSE06's bands with and without the coupling, in our DFT code. That sheet's bands are then interpolated onto a finer k-mesh, with the help of r²SCAN's bands with the coupling, also from our DFT code. The rise in the vacuum level across BiTeI is from HSE06 in VASP, plus what the coupling adds to it in our DFT code's HSE06. For SnSe₂, the spin–orbit shift is from r²SCAN in VASP. A slightly strained common cell gives the spacing, the binding and the dipole that joining makes, which is added to the offsets. The stack is relaxed in r²SCAN+rVV10 in VASP, with no dipole correction. Its binding and dipole are from single points in r²SCAN+rVV10 in our DFT code, with a dipole correction and without spin–orbit coupling. The common cell stands for a twisted or incommensurate stack, on which the spacing and binding depend. The sheets' mixing of states and screening of each other are left out, as are excitons, and an alloy is one ordered cell. The check against measurements used only VASP, with spin–orbit shifts from r²SCAN, so the steps in our DFT code are untested against measurement.", "check_against_measurements": {"summary": "No barrier for electrons was scored against a measurement in this family. Five between dichalcogenides of Mo, W or Pt were missed by 0.07 eV on average (Baranowski 2017, Li 2021, Catanzaro 2023, Zhao 2024, Zhang 2025). The one that was found for another sheet, from MoS₂ into BN, is converted from two measurements for holes that disagree (Xing 2020, Huberich 2026), and the calculation is 1.3 eV under their mean. The barrier for holes failed its check, mostly through doubtful measurements that it missed by up to 2.8 eV, as from WSe₂ into SnS₂ (Zribi 2019). It was 0.4 to 0.5 eV too small into BN from three dichalcogenides (Ulstrup 2019, Sushko 2020, Magorrian 2022), and 0.4 too large from MoSe₂ into PbI₂ (Xiao 2020). From WS₂ into GaS it is 0.97 eV, against 0.58 for stoichiometric GaS and 0.92 for a sulphur-poor film (Lu 2021). The least change below is a guess from those misses. No binding energy was checked.", "properties": {"barrier for electrons": {"bar": "unchecked", "least_change_taken_as_resolved": "0.6 eV"}}, "failed": {"barrier for holes": "an error in a change of 1.12 eV, against a bar of 0.35 and 1.07 for predicting no change, mostly through three doubtful measurements among nine"}}, "caution": "Some of these results are doubtful; see the notes after them.", "first": {"name": "BiTeI", "formula": "BiTeI", "structure_type": "octahedra, like CdI₂", "edges_against_the_facing_vacuum_eV": {"r2SCAN": {"valence": -6.195, "conduction": -4.311}, "HSE06": {"valence": -6.44, "conduction": -4.316}, "HSE06_with_spin_orbit_shift": {"valence": -6.296, "conduction": -5.323}}, "edges_in_this_cell's_zone": ["0.24 Å⁻¹ from Γ", "0.07 Å⁻¹ from Γ"], "gap_eV": 0.974, "least_direct_gap_eV": 1.144, "vacuum_rise_from_far_to_facing_side_eV": 0.572, "before_relaxing": {"symbols": ["I", "Bi", "Te"], "cell": [[4.3043, 0.0, 0.0], [-2.15215, 3.727633, 0.0], [0.0, 0.0, 17.378938]], "positions": [[0.0, 2.485089, 7.0], [0.0, 0.0, 8.698362], [2.15215, 1.242544, 10.378938]]}, "relaxed": {"symbols": ["I", "Bi", "Te"], "cell": [[4.355657, 0.0, 0.0], [-2.177829, 3.77211, 0.0], [0.0, 0.0, 17.788384]], "positions": [[-0.0, 2.51474, 7.0], [-0.0, 0.0, 9.077752], [2.177829, 1.25737, 10.788384]]}}, "second": {"name": "SnSe2", "formula": "SnSe2", "structure_type": "octahedra, like CdI₂", "edges_against_the_facing_vacuum_eV": {"r2SCAN": {"valence": -6.34, "conduction": -5.214}, "HSE06": {"valence": -6.574, "conduction": -5.08}, "HSE06_with_spin_orbit_shift": {"valence": -6.52, "conduction": -5.068}}, "edges_in_this_cell's_zone": ["Γ", "M"], "gap_eV": 1.452, "least_direct_gap_eV": 1.83, "vacuum_rise_from_far_to_facing_side_eV": -0.0, "before_relaxing": {"symbols": ["Se", "Sn", "Se"], "cell": [[3.7037, 0.0, 0.0], [-1.85185, 3.207498, 0.0], [0.0, 0.0, 16.922763]], "positions": [[-0.0, 2.138332, 7.0], [0.0, 0.0, 8.461381], [1.85185, 1.069166, 9.922763]]}, "relaxed": {"symbols": ["Se", "Sn", "Se"], "cell": [[3.819432, 0.0, 0.0], [-1.909716, 3.307725, 0.0], [0.0, 0.0, 17.158352]], "positions": [[-0.0, 2.20515, 7.0], [-0.0, 0.0, 8.579176], [1.909716, 1.102575, 10.158352]]}}, "alignment": "type I, with both carriers lowest in BiTeI", "barriers_from_first_into_second_eV": {"electron": 0.295, "hole": 0.183}, "stack": {"principal_strains": [[0.0063, 0.0063], [-0.0062, -0.0062]], "spacing_A": 3.598, "rigid_binding_meV_per_A2": 11.17, "rise_of_second_sheet_by_the_dipole_eV": 0.04, "before_relaxing": {"symbols": ["I", "Bi", "Te", "I", "Bi", "Te", "I", "Bi", "Te", "Se", "Sn", "Se", "Se", "Sn", "Se", "Se", "Sn", "Se", "Se", "Sn", "Se"], "cell": [[7.591689, 0.0, 0.0], [3.795845, 6.574596, 0.0], [0.0, 0.0, 24.420736]], "positions": [[6.326407, 2.191532, 10.788384], [7.591689, 4.383064, 8.710632], [5.061125, 4.383064, 7.0], [2.530563, 0.0, 10.788384], [3.795844, 2.191532, 8.710632], [1.265281, 2.191532, 7.0], [2.530563, 4.383064, 10.788384], [0.0, 0.0, 8.710632], [5.061125, 0.0, 7.0], [4.105844, 2.361532, 17.420736], [2.207922, 3.457298, 15.84156], [2.207922, 1.265766, 14.262384], [7.901689, 2.361532, 17.420736], [6.003767, 3.457298, 15.84156], [6.003767, 1.265766, 14.262384], [6.003767, 5.64883, 17.420736], [0.31, 0.17, 15.84156], [4.105845, 4.553064, 14.262384], [9.799611, 5.64883, 17.420736], [4.105844, 0.17, 15.84156], [7.901689, 4.553064, 14.262384]]}, "relaxed": {"symbols": ["I", "Bi", "Te", "I", "Bi", "Te", "I", "Bi", "Te", "Se", "Sn", "Se", "Se", "Sn", "Se", "Se", "Sn", "Se", "Se", "Sn", "Se"], "cell": [[7.591689, 0.0, 0.0], [3.795845, 6.574596, 0.0], [0.0, 0.0, 24.540534]], "positions": [[6.331626, 2.206863, 10.757974], [7.590239, 4.382902, 8.70572], [5.057033, 4.383321, 7.000275], [2.533419, -0.01331, 10.767542], [3.795055, 2.192437, 8.696346], [8.857631, 2.188036, 7.0], [10.112151, 4.381971, 10.773336], [-0.00039, -0.00027, 8.697079], [5.062202, 0.003784, 7.000115], [4.106631, 2.362118, 17.539911], [2.207479, 3.458144, 15.95112], [2.205612, 1.279141, 14.366498], [7.899182, 2.362469, 17.540262], [6.004486, 3.458185, 15.952297], [6.000786, 1.252599, 14.373575], [6.006441, 5.651234, 17.540534], [0.311068, 0.168889, 15.955766], [4.117908, 4.554636, 14.362439], [9.800674, 5.642196, 17.540486], [4.105205, 0.16804, 15.953917], [7.899205, 4.553383, 14.355863]]}}, "notes_on_the_results": {"warnings": ["One barrier is too near zero for this method to settle the type of alignment."]}, "run_times": ["HSE06 bands of a free sheet in our DFT code, on 12×12 k-points (3 atoms): 35 s on 16 vCPUs (Intel Xeon).", "HSE06 bands of a free sheet with spin–orbit coupling in our DFT code, on 12×12 k-points (3 atoms): 598 s on 16 vCPUs (Intel Xeon).", "r²SCAN bands of a free sheet with spin–orbit coupling in our DFT code, on 24×24 k-points (3 atoms): 79 s on 16 vCPUs (Intel Xeon).", "single point in r²SCAN+rVV10, in our DFT code, 3 runs (9 to 21 atoms): 14 to 17 s each on 8 vCPUs (AMD EPYC, Intel Xeon)."]}